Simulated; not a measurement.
{"material": "amorphous SiO₂/largely crystalline HfO₂ with an oxide layer of 50% Al and 50% La", "family": "dipole layers between amorphous silica and largely crystalline hafnia", "design": {"dopant": "Al", "codopant": "La", "share": 50}, "added_cations_1e14_per_cm2": {"Al": 3.63, "La": 3.63}, "method": "Learned potentials made this structure. NEP89 quenched the two films, and PET-MAD relaxed them, and then, with every mass set to 25 u, melted the middle of the stack at 5000 K, held it at 3200 K for 4.5 ps, cooled it to 1400 K in 9 ps and then to 100 K, and relaxed it. r²SCAN at 500 eV (PAW, Γ point, dipole correction) then relaxed it for up to 12 steps, towards 0.12 eV/Å. Atoms tagged 0 stayed where the potentials put them, and those tagged 2 moved as one body. The undoped stacks' and crystalline oxides' values were calculated beforehand in the DFT code, with the same PAW files. A threshold shift is the vacuum step of a blank, which is the same stack with a layer of HfO₂, less this stack's.", "check_against_measurements": "This method missed its check: for six elements, differences between mean shifts were 0.32 V off, where 0.25 was allowed and predicting no change gives 0.44. That supports a large change's direction, and not its size. The other quantities are unchecked. Measured with Al alone, in other stacks: +40 mV for each 10¹⁴/cm² (Suarez-Segovia et al., IEEE Electron Device Letters), and +0.12 V for 0.56 nm of its oxide (Zheng et al., IEEE Transactions on Electron Devices, 2022).", "limits": "There is no silicon channel, gate metal or fixed charge, and the layer was put at the interface by hand. The potentials have no explicit long-range electrostatics. PET-MAD's energies favour large dipoles more than r²SCAN's do, so it probably exaggerates differences between layers. The slab's free faces can set its gap. The melt's height is fixed by an assumed volume for each oxide, which the added thickness mostly repeats.", "note": "This is one small glass. Its step scatters from glass to glass by 0.6 to 1.2 V, depending on the layer, so only the mean of many is a prediction. A state's shares are as the DFT code divides it among the atoms, and another division would give other shares.", "zero_of_the_shifts": "The blank only adds HfO₂ to HfO₂, which should shift nothing, yet its vacuum step lies 0.26 ± 0.05 V from that of the stack with no layer, for an unknown cause. So the zero of these shifts is unsure by about that much, and those from the blank were mostly more negative than the measured ones.", "threshold_shift_of_all_cells_V": {"mean": -0.405, "standard_error": 0.08, "cells": 128, "mean_from_the_stack_with_no_layer": -0.14}, "r2SCAN": {"vacuum_step_hafnia_less_silica_eV": -1.593, "slab_gap_eV": 3.674, "highest_filled_state_shares": {"Si": 0.0, "O": 0.94, "Hf": 0.06, "Al": 0.0, "La": 0.0}, "lowest_empty_state_shares": {"Si": 0.0, "O": 0.43, "Hf": 0.57, "Al": 0.0, "La": 0.0}, "threshold_shift_V": 0.433, "largest_force_left_eV_per_angstrom": 0.049, "dopants": {"Al": {"effective_coordination_number": 4.18, "oxygen_bond_angstrom": 1.792, "share_of_its_oxygens_on_Si": 0.27, "share_of_its_oxygens_on_Hf": 0.6}, "La": {"effective_coordination_number": 5.61, "oxygen_bond_angstrom": 2.45, "share_of_its_oxygens_on_Si": 0.57, "share_of_its_oxygens_on_Hf": 0.43}}, "Si_O_Si_bridges": 40, "oxygens_on_one_Si": 16, "O_O_bonds": 0}, "structure_from_the_learned_potentials": {"cell_angstrom": [10.5, 10.5, 29.0], "elements": "Si Si O O Si O Si O Si Si O O O O O O Si O O Si O O Si O O O O O Si O O O O Si O O Si Si O O Si O Si Si O O Si Si O O O O O O Si O O O O O O O Si O O Si O Si Si O O Si O O O O O O Hf O Hf O O O Hf O O O O O O O Hf O O Hf O O O Hf O Hf Hf Hf Hf O Hf O Hf Hf O Hf O O O O O Hf O O Hf Hf O O Hf Hf O O O O O O O O O Hf Hf O O O Hf O Hf Hf O Al O O La Al O La La O O La O O Al O O O Al O", "tags": "01010000111000011101111001001111111001100001110001010110001110011110111022211112211121111122122211112122122121122121211221212111121112221121111211111111111111111111", "positions_angstrom": [[4.026, 0.804, 6.001], [8.048, 3.078, 12.164], [7.85, 9.579, 5.155], [7.983, 6.819, 9.698], [6.425, 9.243, 5.912], [7.815, 1.216, 8.369], [9.622, 6.257, 5.83], [5.628, 2.714, 8.648], [4.956, 6.934, 11.162], [2.75, 2.628, 10.707], [10.234, 8.141, 9.874], [0.784, 2.546, 5.31], [5.471, 4.987, 5.361], [0.204, 5.222, 5.13], [9.85, 6.064, 7.449], [5.496, 7.453, 9.704], [6.707, 1.82, 9.539], [1.783, 9.734, 9.129], [6.724, 6.075, 7.422], [6.574, 6.4, 9.01], [10.236, 4.48, 9.541], [3.644, 3.795, 10.04], [0.203, 4.281, 11.085], [9.876, 7.841, 5.483], [8.093, 5.905, 5.321], [1.214, 0.8, 14.557], [2.8, 4.302, 5.249], [1.184, 4.244, 7.323], [6.216, 5.347, 13.386], [5.931, 0.74, 10.432], [1.652, 6.196, 9.01], [2.408, 1.675, 9.46], [8.114, 1.738, 13.083], [4.777, 4.021, 8.917], [5.868, 5.038, 9.511], [3.598, 0.368, 7.534], [8.024, 10.09, 8.278], [1.981, 6.519, 10.556], [5.986, 5.915, 11.895], [4.524, 2.376, 5.845], [1.084, 0.961, 5.613], [5.212, 10.276, 5.528], [9.383, 9.387, 5.725], [8.689, 8.128, 10.41], [9.476, 3.85, 12.004], [3.503, 2.071, 12.045], [1.238, 4.073, 5.711], [2.177, 0.593, 8.323], [4.113, 4.438, 7.502], [2.935, 9.551, 13.292], [6.049, 7.687, 5.514], [0.92, 5.706, 11.505], [2.629, 0.649, 5.132], [8.082, 9.494, 9.753], [2.022, 9.927, 14.529], [6.734, 9.429, 7.515], [9.28, 9.691, 7.33], [1.032, 0.646, 7.201], [7.485, 2.805, 10.66], [1.318, 3.147, 11.203], [1.919, 8.051, 11.078], [10.432, 10.447, 5.032], [4.257, 4.004, 5.944], [4.693, 8.092, 12.217], [7.28, 4.098, 13.24], [0.924, 9.161, 10.364], [4.767, 1.396, 14.474], [0.467, 5.274, 8.343], [8.993, 6.095, 16.232], [8.574, 8.355, 11.988], [3.489, 6.156, 11.059], [6.55, 6.152, 5.828], [5.45, 9.816, 23.156], [7.915, 8.397, 21.814], [2.9, 9.939, 23.27], [2.878, 3.002, 15.818], [0.508, 8.634, 17.421], [0.038, 1.276, 21.16], [3.621, 3.044, 13.916], [10.423, 9.967, 23.313], [9.751, 1.393, 22.96], [9.676, 6.114, 17.796], [0.114, 8.228, 21.228], [7.747, 5.091, 16.66], [9.518, 4.73, 22.827], [9.805, 5.369, 15.081], [2.109, 4.37, 13.666], [9.164, 9.731, 19.251], [7.603, 1.544, 19.72], [0.257, 4.754, 21.218], [3.011, 6.597, 23.197], [7.94, 4.545, 21.643], [5.758, 1.476, 18.942], [0.515, 3.056, 23.106], [8.384, 6.422, 23.288], [6.671, 10.001, 21.587], [1.518, 3.05, 19.549], [0.903, 8.669, 14.603], [5.35, 5.029, 21.167], [1.001, 4.331, 15.31], [5.479, 1.34, 21.351], [2.254, 9.716, 17.9], [4.154, 8.279, 22.708], [1.844, 3.052, 21.581], [5.025, 0.075, 15.973], [2.667, 8.306, 21.294], [1.556, 10.002, 21.663], [4.09, 2.743, 19.114], [4.206, 1.093, 22.961], [9.39, 1.197, 19.209], [1.103, 6.58, 19.549], [9.577, 8.072, 22.865], [0.324, 6.482, 23.169], [3.966, 0.464, 17.929], [2.745, 4.844, 21.353], [9.267, 1.638, 17.3], [5.732, 1.783, 23.968], [4.741, 4.652, 19.271], [9.48, 10.325, 15.464], [8.602, 3.002, 23.669], [6.88, 6.371, 21.77], [0.422, 4.71, 19.055], [7.99, 0.912, 22.239], [1.031, 3.929, 17.313], [4.274, 4.98, 22.862], [5.328, 8.24, 18.808], [8.426, 6.699, 19.93], [6.274, 1.342, 16.966], [3.476, 5.171, 17.883], [3.431, 3.057, 23.031], [6.021, 9.993, 19.556], [3.004, 9.795, 15.858], [5.416, 8.06, 20.999], [5.503, 6.809, 23.144], [2.684, 1.188, 21.439], [1.638, 6.506, 21.599], [7.838, 5.144, 18.712], [1.475, 9.92, 19.653], [5.963, 4.335, 23.648], [9.196, 3.771, 19.146], [2.53, 2.576, 17.751], [5.916, 8.677, 16.945], [10.001, 7.946, 19.199], [6.792, 2.85, 22.729], [3.44, 7.962, 18.092], [5.88, 7.817, 15.301], [1.311, 1.014, 17.33], [5.864, 9.427, 14.529], [9.42, 10.239, 13.021], [3.22, 6.567, 16.837], [8.775, 7.654, 15.927], [2.764, 7.017, 13.657], [7.92, 2.72, 15.624], [5.974, 6.318, 18.845], [6.387, 3.691, 18.731], [4.986, 10.391, 12.365], [1.876, 6.158, 15.792], [0.422, 10.269, 11.386], [10.125, 8.759, 15.888], [10.15, 2.738, 15.178], [6.644, 6.491, 14.424], [4.254, 7.107, 15.497], [0.051, 1.198, 15.987], [4.852, 4.57, 13.866]]}, "structure_after_r2SCAN": {"cell_angstrom": [10.5, 10.5, 29.0], "elements": "Si Si O O Si O Si O Si Si O O O O O O Si O O Si O O Si O O O O O Si O O O O Si O O Si Si O O Si O Si Si O O Si Si O O O O O O Si O O O O O O O Si O O Si O Si Si O O Si O O O O O O Hf O Hf O O O Hf O O O O O O O Hf O O Hf O O O Hf O Hf Hf Hf Hf O Hf O Hf Hf O Hf O O O O O Hf O O Hf Hf O O Hf Hf O O O O O O O O O Hf Hf O O O Hf O Hf Hf O Al O O La Al O La La O O La O O Al O O O Al O", "tags": "01010000111000011101111001001111111001100001110001010110001110011110111022211112211121111122122211112122122121122121211221212111121112221121111211111111111111111111", "positions_angstrom": [[4.026, 0.804, 6.001], [8.023, 3.178, 12.102], [7.85, 9.579, 5.155], [7.97, 6.796, 9.682], [6.425, 9.243, 5.912], [7.815, 1.216, 8.369], [9.622, 6.257, 5.83], [5.628, 2.714, 8.648], [4.913, 7.008, 11.105], [2.715, 2.673, 10.666], [10.232, 8.118, 9.781], [0.784, 2.546, 5.31], [5.471, 4.987, 5.361], [0.204, 5.222, 5.13], [9.85, 6.064, 7.449], [5.474, 7.467, 9.641], [6.737, 1.856, 9.513], [1.822, 9.711, 9.1], [6.724, 6.075, 7.422], [6.56, 6.394, 8.997], [10.216, 4.486, 9.524], [3.601, 3.835, 9.993], [0.188, 4.319, 11.064], [9.876, 7.841, 5.483], [8.093, 5.905, 5.321], [1.169, 1.031, 14.381], [2.8, 4.302, 5.249], [1.184, 4.244, 7.323], [6.201, 5.452, 13.338], [6.009, 0.762, 10.419], [1.654, 6.209, 8.972], [2.376, 1.684, 9.453], [8.018, 1.842, 13.025], [4.775, 4.024, 8.908], [5.858, 5.037, 9.511], [3.598, 0.368, 7.534], [8.024, 10.09, 8.278], [1.957, 6.545, 10.512], [5.927, 5.995, 11.854], [4.524, 2.376, 5.845], [1.084, 0.961, 5.613], [5.212, 10.276, 5.528], [9.383, 9.387, 5.725], [8.704, 8.092, 10.362], [9.47, 3.903, 11.991], [3.494, 2.151, 11.992], [1.238, 4.073, 5.711], [2.177, 0.593, 8.323], [4.113, 4.438, 7.502], [2.824, 9.729, 13.107], [6.049, 7.687, 5.514], [0.889, 5.749, 11.456], [2.629, 0.649, 5.132], [8.094, 9.48, 9.75], [1.918, 10.128, 14.341], [6.734, 9.429, 7.515], [9.28, 9.691, 7.33], [1.032, 0.646, 7.201], [7.499, 2.887, 10.594], [1.286, 3.172, 11.181], [1.868, 8.071, 11.053], [10.432, 10.447, 5.032], [4.257, 4.004, 5.944], [4.63, 8.184, 12.133], [7.286, 4.231, 13.155], [0.891, 9.163, 10.289], [4.72, 1.526, 14.366], [0.467, 5.274, 8.343], [8.902, 6.308, 16.006], [8.616, 8.286, 11.942], [3.464, 6.203, 11.014], [6.55, 6.152, 5.828], [5.327, 10.053, 22.955], [7.793, 8.634, 21.613], [2.777, 10.177, 23.068], [2.816, 3.175, 15.689], [0.402, 8.851, 17.233], [-0.087, 1.517, 20.964], [3.582, 3.185, 13.827], [10.3, 10.204, 23.111], [9.629, 1.63, 22.758], [9.564, 6.338, 17.586], [-0.009, 8.459, 21.029], [7.69, 5.262, 16.436], [9.396, 4.968, 22.626], [9.785, 5.651, 14.868], [2.112, 4.539, 13.534], [9.067, 9.957, 19.061], [7.498, 1.761, 19.522], [0.132, 4.996, 21.017], [2.888, 6.834, 22.996], [7.817, 4.782, 21.442], [5.654, 1.679, 18.751], [0.392, 3.293, 22.905], [8.262, 6.66, 23.086], [6.548, 10.238, 21.385], [1.379, 3.274, 19.365], [0.786, 8.888, 14.419], [5.237, 5.23, 20.972], [0.926, 4.544, 15.128], [5.356, 1.578, 21.15], [2.143, 9.912, 17.708], [4.032, 8.516, 22.507], [1.722, 3.289, 21.379], [4.937, 0.206, 15.84], [2.544, 8.543, 21.092], [1.433, 10.24, 21.462], [3.982, 2.942, 18.939], [4.084, 1.33, 22.759], [9.291, 1.423, 19.02], [0.985, 6.815, 19.347], [9.454, 8.309, 22.663], [0.202, 6.72, 22.967], [3.894, 0.601, 17.763], [2.622, 5.081, 21.152], [9.196, 1.822, 17.114], [5.609, 2.02, 23.767], [4.647, 4.849, 19.071], [9.408, 10.548, 15.265], [8.479, 3.24, 23.467], [6.758, 6.608, 21.569], [0.303, 4.942, 18.848], [7.867, 1.15, 22.038], [0.947, 4.156, 17.13], [4.151, 5.217, 22.661], [5.216, 8.447, 18.636], [8.315, 6.92, 19.718], [6.192, 1.491, 16.8], [3.358, 5.376, 17.725], [3.308, 3.294, 22.83], [5.918, 10.2, 19.376], [2.901, 9.962, 15.67], [5.284, 8.271, 20.807], [5.38, 7.046, 22.943], [2.562, 1.425, 21.238], [1.515, 6.744, 21.398], [7.729, 5.357, 18.485], [1.375, 10.162, 19.459], [5.84, 4.573, 23.447], [9.08, 3.992, 18.937], [2.413, 2.788, 17.596], [5.869, 8.832, 16.8], [9.874, 8.163, 18.999], [6.669, 3.087, 22.528], [3.343, 8.162, 17.908], [5.84, 7.96, 15.166], [1.23, 1.221, 17.133], [5.798, 9.562, 14.393], [9.286, 10.293, 12.833], [3.142, 6.769, 16.67], [8.657, 7.878, 15.754], [2.669, 7.231, 13.518], [7.805, 2.824, 15.453], [5.874, 6.528, 18.683], [6.279, 3.898, 18.493], [4.92, 10.509, 12.28], [1.801, 6.381, 15.626], [0.344, 10.296, 11.256], [10.017, 8.972, 15.71], [10.08, 2.975, 15.023], [6.636, 6.63, 14.332], [4.215, 7.268, 15.354], [-0.015, 1.415, 15.778], [4.904, 4.621, 13.886]]}, "run_times": ["melt and quench of 2 cells with the learned potential PET-MAD, 64 runs (164 atoms): 2,289 to 4,539 s each on 4 vCPUs (AMD EPYC, Intel Xeon).", "r²SCAN relaxation, 128 runs (164 atoms): 127 to 995 s each on 16 vCPUs (AMD EPYC, Intel Xeon).", "HSE06 single point, 4 runs (164 atoms): 463 to 758 s each on 16 vCPUs (AMD EPYC)."]}